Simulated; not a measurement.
{"formula": "Cd3PtO2(BO3)2", "space_group": "C2/m", "property": "electric field gradients and quadrupole couplings", "method": {"name": "r²SCAN", "program": "dft", "known_error": "In our tests on 74 crystals, 83 quadrupole couplings of various elements lay typically 10% from the measured ones, and within 25% four times in five, though small ones can be far off."}, "notes": ["The gradients are for atoms at rest. Vzz is the tensor's principal value of largest size. A coupling is the size of eQVzz/h, for the isotope's tabulated quadrupole moment Q (Stone, IAEA, INDC(NDS)-0833, 2021). A site's number counts its element's sites in the structure's order.", "Spin–orbit coupling is left out, which can move the gradients at and beside Pt. In our tests it moved some heavy elements' by next to nothing, and Bi's in Bi₂Se₃ by over half.", "The remaining notes are on the crystal's structure and ground state.", "The gap of an oxide of Zn, Cd, In or tetravalent Sn in r²SCAN is often half the real one."], "structure": {"cell": {"a": 17.605, "b": 3.277, "c": 5.648, "beta": 90.54}, "sites": [["Cd", "2a", 0, 0, 0], ["Cd", "4i", 0.186, 0, 0.6962], ["Pt", "2d", 0, 0.5, 0.5], ["B", "4i", 0.3549, 0, 0.81], ["O", "4i", 0.0539, 0, 0.6428], ["O", "4i", 0.3113, 0, 0.6098], ["O", "4i", 0.3293, 0, 0.0346], ["O", "4i", 0.4358, 0, 0.7914]], "relaxed_in": "r²SCAN", "starting_structure": "a guess, made by putting other elements into another crystal's structure, and relaxing or resizing it with learned potentials"}, "values": {"sites": {"Cd1": {"Vzz_1e21_V_per_m2": -11.0, "asymmetry": 0.43}, "Cd2": {"Vzz_1e21_V_per_m2": -4.7, "asymmetry": 0.02}, "Pt": {"Vzz_1e21_V_per_m2": null}, "B": {"Vzz_1e21_V_per_m2": 2.58, "asymmetry": 0.52, "Vzz_axis": "along b", "isotope": "11B", "quadrupole_coupling_size_MHz": 2.53, "highest_NQR_line_MHz": 1.32}, "O1": {"Vzz_1e21_V_per_m2": -11.1, "asymmetry": 0.7, "isotope": "17O", "quadrupole_coupling_size_MHz": 6.85, "highest_NQR_line_MHz": 1.9}, "O2": {"Vzz_1e21_V_per_m2": 4.78, "asymmetry": 0.7, "isotope": "17O", "quadrupole_coupling_size_MHz": 2.96, "highest_NQR_line_MHz": 0.823}, "O3": {"Vzz_1e21_V_per_m2": -8.4, "asymmetry": 0.55, "isotope": "17O", "quadrupole_coupling_size_MHz": 5.2, "highest_NQR_line_MHz": 1.48}, "O4": {"Vzz_1e21_V_per_m2": 8.68, "asymmetry": 0.42, "isotope": "17O", "quadrupole_coupling_size_MHz": 5.37, "highest_NQR_line_MHz": 1.56}}}, "ground_state": {"method": "r²SCAN", "program": "dft", "energy_above_hull_meV_per_atom": 0, "magnetic_order": "none"}, "notes_on_the_results": {"notes": ["In 10²¹ V/m², Vzz comes out as −16.3 (asymmetry 0.55) at Pt. That isn't given as a value, since it's what is left of large parts that cancel, on which our codes have disagreed.", "By Löwdin's projections, B's p orbital along the axis of Vzz holds 0.56 electrons, and the two across it 0.64 each on average. These counts move charge from anions to cations, so they compare only between sites with like neighbours, and to about 0.03 electron. In our tests an imbalance of under 0.2 electron followed the gradient poorly."]}, "run_times": {"this_property": ["r²SCAN single point with electric field gradients (14 atoms, 288 k-points): 8 s on 16 vCPUs (Intel Xeon).", "r²SCAN single point (14 atoms, 288 k-points): 13 s on 16 vCPUs (Intel Xeon).", "Together these used 5.6 vCPU-minutes."]}}